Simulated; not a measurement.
{"formula": "BaPtGeSi2", "space_group": "I4mm", "property": "band gap", "method": {"name": "HSE06, without phonons or spin–orbit coupling", "program": "dft", "known_error": "In our tests HSE06 closed several narrow gaps, of up to 0.3 eV, and an optical one of 0.75 eV. A zero can also be false where the real crystal has a lower symmetry."}, "values": {"band_gap_eV": 0.0, "band_gap_with_spin_orbit_eV": null}, "structure": {"cell": {"a": 4.462, "c": 10.275}, "sites": [["Ba", "2a", 0, 0, 0], ["Pt", "2a", 0, 0, 0.3436], ["Ge", "2a", 0, 0, 0.6052], ["Si", "4b", 0, 0.5, 0.246]], "relaxed_in": "r²SCAN", "starting_structure": "a calculated one from the Open Quantum Materials Database"}, "ground_state": {"method": "r²SCAN", "program": "dft", "energy_above_hull_meV_per_atom": 49, "band_gap_eV": 0.0, "band_gap_with_spin_orbit_eV": 0.0, "magnetic_order": "none"}, "notes_on_the_results": {"notes": ["HSE06 with spin–orbit coupling wasn't run, since so plain a metal would have no gap with it either."]}, "run_times": {"this_property": ["HSE06 single point with band energies (5 atoms, 147 k-points, bands at 4 k-points): 47 s on 16 vCPUs (AMD EPYC)."]}}